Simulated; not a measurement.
{"formula": "YScAs2", "space_group": "P4/mmm", "property": "electric field gradients and quadrupole couplings", "method": {"name": "r²SCAN", "program": "dft", "known_error": "In our tests on 74 crystals, 83 quadrupole couplings of various elements lay typically 10% from the measured ones, and within 25% four times in five, though small ones can be far off."}, "notes": ["The gradients are for atoms at rest. Vzz is the tensor's principal value of largest size. A coupling is the size of eQVzz/h, for the isotope's tabulated quadrupole moment Q (Stone, IAEA, INDC(NDS)-0833, 2021). A site's number counts its element's sites in the structure's order."], "caution": "Some of these results are doubtful; see the notes after them.", "values": {"sites": {"Y": {"Vzz_1e21_V_per_m2": 0.33, "asymmetry": 0.0}, "Sc": {"Vzz_1e21_V_per_m2": -0.21, "asymmetry": 0.0, "isotope": "45Sc", "quadrupole_coupling_size_MHz": 1.12, "highest_NQR_line_MHz": 0.239}, "As1": {"Vzz_1e21_V_per_m2": -5.21, "asymmetry": 0.0, "Vzz_axis": "along c (towards a neighbouring Y)", "isotope": "75As", "quadrupole_coupling_size_MHz": 39.2, "highest_NQR_line_MHz": 19.6}, "As2": {"Vzz_1e21_V_per_m2": 5.25, "asymmetry": 0.0, "Vzz_axis": "along c (towards a neighbouring Sc)", "isotope": "75As", "quadrupole_coupling_size_MHz": 39.5, "highest_NQR_line_MHz": 19.7}}}, "structure": {"cell": {"a": 4.009, "c": 5.663}, "sites": [["Y", "1a", 0, 0, 0], ["Sc", "1d", 0.5, 0.5, 0.5], ["As", "1b", 0, 0, 0.5], ["As", "1c", 0.5, 0.5, 0]], "relaxed_in": "r²SCAN", "starting_structure": "a calculated one from the Alexandria database"}, "ground_state": {"method": "r²SCAN", "program": "dft", "energy_above_hull_meV_per_atom": 48, "magnetic_order": "none"}, "notes_on_the_results": {"notes": ["By Löwdin's projections, As1's p orbital along the axis of Vzz holds 1.39 electrons, and the two across it 1.38 each on average; As2's p orbital along the axis of Vzz holds 1.36 electrons, and the two across it 1.37 each on average. These counts move charge from anions to cations, so they compare only between sites with like neighbours, and to about 0.03 electron. In our tests an imbalance of under 0.2 electron followed the gradient poorly.", "At Y and Sc, a coarser mesh of k-points may change the gradient by up to a quarter, or by 0.04 × 10²¹ V/m² where it is small."]}, "run_times": {"this_property": ["r²SCAN single point with electric field gradients (4 atoms, 10,976 k-points): 17 s on 16 vCPUs (Intel Xeon).", "r²SCAN single point with electric field gradients (4 atoms, 4,000 k-points): 30 s on 4 vCPUs (Intel Xeon).", "r²SCAN single point (4 atoms, 2,304 k-points): 26 s on 4 vCPUs (Intel Xeon).", "Together these used 8.3 vCPU-minutes."]}}